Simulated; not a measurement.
{"formula": "Yb5Ag3", "space_group": "I4/mcm", "property": "plasma frequency and Fermi velocity", "method": {"name": "r²SCAN", "program": "The DFT code and BoltzTraP2 26.3.1", "known_error": "In our tests on 28 metals, its plasma frequencies missed the measured ones by 13% in the median and were mostly too high, most of all in the magnets Fe and FeSn, at 1.7 and 2.6 times the measured."}, "notes": ["BoltzTraP2 interpolated the bands from 851 irreducible k-points. The sums over the Fermi surface are at 300 K, without spin–orbit coupling. The plasma frequency is Drude's, unscreened. All electrons are taken to have one mean free path λ, which isn't calculated. Correlations that make electrons heavier are left out.", "The remaining notes are on the crystal's structure and ground state.", "r²SCAN binds trivalent Yb too weakly, by about 0.6 eV for each Yb atom beyond its usual error, and divalent YbCl₂ by 0.4, in our tests against measurement. It also puts Yb's filled 4f levels too high, which narrows the gap of a compound of divalent Yb or closes it."], "caution": "The crystal's structure or ground state is in some doubt; see the notes after the results.", "structure": {"cell": {"a": 7.758, "c": 14.463}, "sites": [["Yb", "4c", 0, 0, 0], ["Yb", "16l", 0.167, 0.667, 0.1469], ["Ag", "4a", 0, 0, 0.25], ["Ag", "8h", 0.3718, 0.8718, 0]], "relaxed_in": "r²SCAN", "starting_structure": "a measured one from the Crystallography Open Database"}, "values": {"plasma_frequency_eV": 2.18, "rms_fermi_velocity_1e5_m_per_s": 2.28, "resistivity_times_mean_free_path_1e-16_ohm_m2": 26.1, "lowest_plasma_frequency_eV": 2.01, "highest_plasma_frequency_eV": 2.26, "resistivity_times_mean_free_path_along_best_axis_1e-16_ohm_m2": 24.2, "resistivity_times_mean_free_path_along_worst_axis_1e-16_ohm_m2": 31.2}, "ground_state": {"method": "r²SCAN", "program": "dft", "energy_above_hull_meV_per_atom": 3, "magnetic_order": "none"}, "notes_on_the_results": {"notes": ["The plasma frequency is 2.26 eV in the ab plane and 2.01 along c, with a root mean square of 2.18. On their own k-mesh, these sums have 0.95 states per eV and atom at the Fermi level.", "The resistivity times λ is 24.2 × 10⁻¹⁶ Ω m² in the ab plane and 31.2 along c, with a harmonic mean of 26.1.", "The remaining notes are on the crystal's structure and ground state.", "Its volume ends 7% smaller than in the measured structure from which it began, which is beyond the usual error.", "Spin–orbit coupling takes the ground state's density of states at the Fermi level from 0.97 to 3.17 per eV per atom. So large a change may come from a sharp peak, and is then unreliable."]}, "run_times": {"this_property": ["r²SCAN single point with band energies, 10 runs (16 atoms, 5×5×5 k-mesh): from 15 s (bands at 27 k-points) to 71 s (bands at 425 k-points) on 16 vCPUs (AMD EPYC), summing to 8.7 min.", "BoltzTraP2, band interpolation and Boltzmann transport, 5 runs (16 atoms, 77 bands): from 8 s (27 irreducible k-points) to 37 s (851 irreducible k-points) on 4 vCPUs (AMD EPYC), summing to 78 s.", "Together these used 2.4 vCPU-hours."]}}